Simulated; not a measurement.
{"formula": "C8H7CoN3OS2", "space_group": "P-1", "property": "refractive index and optical absorption", "method": {"name": "r²SCAN+rVV10 by independent particles, moved to HSE06's gap, without excitons, local fields, phonons or spin–orbit coupling", "program": "dft", "known_error": "We have no test on magnets, and in our tests on 54 other crystals with direct gaps over 1.2 eV, it missed the refractive index measured below the gap by 3% on average."}, "notes": ["The onsets share the error of HSE06's gap. In our tests on 44 magnetic insulators of 3d metals, HSE06 missed the measured gap, mostly an edge of absorption, by 0.7 eV on average, and was usually too wide.", "The remaining notes are on the crystal's structure and ground state.", "Without a U, the gap in r²SCAN+rVV10 of a compound with moments on an open d shell can be several times too narrow.", "r²SCAN+rVV10 can choose the wrong magnetic order, or give one to a crystal that really has none."], "caution": "Some of these results are doubtful; see the notes after them.", "values": {"refractive_index_at_long_wavelengths": 1.83, "electronic_permittivity": 3.34, "refractive_index_at_589_nm": 1.88, "refractive_index_at_589_nm_by_polarisation": {"at 55° from a": 1.72, "at 17° from c": 1.81, "at 45° from b": 2.08}, "birefringence_at_long_wavelengths": 0.325, "birefringence_at_589_nm": 0.363, "abbe_number": 23, "onset_of_direct_absorption_at_1_per_μm_eV": 3.51, "onset_above_band_gap_eV": 0.01, "onset_of_direct_absorption_at_10_per_μm_eV": 3.8, "direct_absorption_at_589_nm_per_μm": 0, "efficiency_of_an_ideal_solar_cell_0.5_μm_thick_by_direct_absorption_percent": 1.0}, "structure": {"cell": {"a": 7.673, "b": 8.238, "c": 10.302, "alpha": 61.61, "beta": 64.96, "gamma": 75.07}, "sites": [["Co", "2i", 0.1196, 0.1543, -0.0094], ["C", "2i", 0.0838, 0.7541, 0.3604], ["C", "2i", 0.1672, 0.5761, 0.8356], ["C", "2i", 0.1754, 0.6203, 0.4597], ["C", "2i", 0.2369, 0.6233, 0.1765], ["C", "2i", 0.2997, 0.4812, 0.4194], ["C", "2i", 0.3305, 0.4881, 0.2734], ["C", "2i", 0.3907, 0.3275, 0.5292], ["C", "2i", 0.4783, 0.0424, 0.1359], ["O", "2i", 0.0189, 0.8825, 0.1305], ["N", "2i", 0.1136, 0.7515, 0.2225], ["N", "2i", 0.1514, 0.4245, 0.8619], ["N", "2i", 0.3707, 0.0389, 0.8914], ["H", "2i", 0.0153, 0.1355, 0.6155], ["H", "2i", 0.1451, 0.6232, 0.5712], ["H", "2i", 0.253, 0.6361, 0.0626], ["H", "2i", 0.3826, 0.3581, 0.6235], ["H", "2i", 0.3171, 0.2007, 0.5855], ["H", "2i", 0.4264, 0.3852, 0.2346], ["H", "2i", 0.4595, 0.7051, 0.5338], ["S", "2i", 0.1914, 0.7855, 0.8008], ["S", "2i", 0.2683, 0.1562, 0.1726]], "relaxed_in": "r²SCAN+rVV10", "starting_structure": "a measured one from the Crystallography Open Database"}, "ground_state": {"method": "r²SCAN+rVV10", "program": "dft", "energy_above_hull_meV_per_atom": 324, "magnetic_order": "antiferromagnetic"}, "notes_on_the_results": {"notes": ["Every transition is moved up by 2.07 eV, which makes the least direct gap 3.51 eV, as in HSE06. That is also its band gap, to within 0.02 eV.", "The transition across r²SCAN+rVV10's least direct gap is weak: its Kane energy 2|p|²/m is 0.03 eV, as a mean over polarisations. That is summed over the 2 transitions within about 0.03 eV of the lowest. The first transition at that point whose mean Kane energy is 1 eV or more lies 2.75 eV higher.", "Some polarisation reaches 1 per μm at 3.51 eV, and at 4.29 eV all of them do, a spread of 0.78 eV. The first polarisation lies at 23° from b and the last at 49° from c, 80° apart. In between, the strongest absorption falls back to 0.05 per μm, at 3.91 eV.", "Up to 11 eV, the mean ε₂, smoothed, has peaks of 0.71 at 4.2 eV, 1.3 at 5.1 eV, 4.7 at 7.1 eV and 5.1 at 7.8 eV.", "The shift exceeds the gap that it corrects, so the strength of the absorption near the edge is uncertain. Where that absorption is strong, the index is uncertain too, even at long wavelengths. In a magnet one shift for all transitions is crude, and those within an ion's own shell, which colour many such crystals, are missing. Local fields would lower the index and the absorption most for light polarised perpendicular to its layers. In our tests on four layered semiconductors, that index less the one within the layers was 0.2 to 0.6 too high, so a large birefringence may be half the real one, and a small one many times too small or of the wrong sign.", "The remaining notes are on the crystal's structure and ground state.", "The crystal's relaxation moved far from the starting structure.", "Its volume ends 7% smaller and its cell's c ends 7% longer than in the measured structure from which it began. The calculation leaves out thermal and zero-point expansion."]}, "run_times": {"this_property": ["HSE06 single point with band energies (88 atoms, 6 k-points, bands at 6 k-points, spin-polarised): 2.3 min on 32 vCPUs (AMD EPYC).", "r²SCAN+rVV10 single point with independent-particle optics, 2 runs (88 atoms, 40 k-points, spin-polarised): 4.7 min (1 k-point for the optics, 128 empty bands) and 1.8 h (254 empty bands) on 16 vCPUs (AMD EPYC).", "Together these used 31 vCPU-hours."]}}